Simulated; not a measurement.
{"formula": "Sr2LaGa11O20", "space_group": "Cm", "property": "spin–orbit splittings at the band edges", "method": {"name": "r²SCAN with spin–orbit coupling", "program": "dft", "known_error": "In our tests on 11 semiconductors with no atom heavier than tellurium, r²SCAN's split-off energies were typically 5% under the measured ones (in Carrier and Wei, arXiv:cond-mat/0403409), while its gaps are usually too narrow, and its spin splittings have had only one test against measurement (Sakano et al., arXiv:1205.3005)."}, "notes": ["The bands, and so the gap, were made self-consistent with spin–orbit coupling, with no atom moved.", "Coordinates of k are in the reciprocal axes of the conventional cell.", "The remaining notes are on the crystal's structure and ground state.", "The gap in r²SCAN is typically 20 to 30% too narrow, by our tests."], "structure": {"cell": {"a": 15.292, "b": 11.657, "c": 5.089, "beta": 108.03}, "sites": [["Sr", "2a", -0.004, 0, 0.0175], ["Sr", "2a", 0.2738, 0, 0.2961], ["La", "2a", 0.5632, 0, 0.5754], ["Ga", "2a", 0.7781, 0, 0.2927], ["Ga", "4b", 0.1384, 0.1353, 0.6445], ["Ga", "4b", 0.1421, 0.2829, 0.1303], ["Ga", "4b", 0.28, 0.3675, 0.7909], ["Ga", "4b", 0.4203, 0.2861, 0.4495], ["Ga", "4b", 0.4235, 0.1372, 0.9317], ["O", "2a", 0.1935, 0, 0.7876], ["O", "2a", 0.3811, 0, 0.7705], ["O", "2a", 0.7083, 0, 0.9053], ["O", "2a", 0.8433, 0, 0.678], ["O", "4b", 0.0206, 0.1344, 0.6529], ["O", "4b", 0.0421, 0.3642, 0.9158], ["O", "4b", 0.1352, 0.1395, 0.2789], ["O", "4b", 0.1952, 0.3836, 0.4101], ["O", "4b", 0.2044, 0.2479, 0.8809], ["O", "4b", 0.3552, 0.3822, 0.1761], ["O", "4b", 0.3572, 0.2492, 0.6983], ["O", "4b", 0.4325, 0.1414, 0.3013]], "relaxed_in": "r²SCAN", "starting_structure": "a calculated one from the Materials Project"}, "values": {"r²SCAN_gap_without_the_coupling_eV": 3.46, "r²SCAN_gap_with_the_coupling_eV": 3.46, "valence_top_at": "near k = (0.5, 0, 0.42)", "conduction_bottom_at": "Γ", "valence_spin_splitting_meV": 0, "conduction_spin_splitting_meV": 0, "conduction_spin_splitting_coefficient_α_eV_Å": "under 0.05"}, "ground_state": {"method": "r²SCAN", "program": "dft", "energy_above_hull_meV_per_atom": 8, "magnetic_order": "none"}, "notes_on_the_results": {"notes": ["Without the coupling, neither edge is a threefold level that lies clear of the other bands, so no split-off energy is given.", "Spins at the valence edge: the band's two branches lie within 1 meV of each other. The edge is a valley away from the k-points at which time reversal makes them meet, so it has no linear coefficient.", "Spins at the conduction edge: the band's two branches lie within 1 meV of each other. Near Γ they have no splitting that is linear in k, or one with a coefficient under 0.05 eV Å."]}, "run_times": {"this_property": ["r²SCAN+SOC single point with band energies (34 atoms, 24 k-points, with a search for the band edges over many further k-points): 2.6 min on 16 vCPUs (AMD EPYC)."]}}